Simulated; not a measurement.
{"property": "binding energies and charge levels of a defect pair", "host": "zinc-blende AlAs", "formula": "AlAs", "space_group": "F-43m", "defect": "C on a site of As next to O on a site of As", "symbol": "C_As–O_As", "method": "The defects' values and the gaps are calculated by DFT, and not measured. The main ones are the hybrid HSE06's, with r²SCAN's beside them where those were obtained. The program is the DFT code, a plane-wave PAW code, at 420 eV, with one mean-value k-point in each supercell. In every functional the cell is held at r²SCAN's lattice, and the host's sites and the distances between them are r²SCAN's. At each charge r²SCAN relaxed many starts in the small cell (sites, bonds made or broken, spins and random moves), and the best of those in the main cell. HSE06 then relaxed the best few at the charges that might be stable, with further starts where a carrier might settle on one atom. In the main cell the lowest states' energies add r²SCAN's change from that k-point to a 2×2×2 mesh. Charged cells have Kumagai and Oba's correction (Phys. Rev. B 89, 195205), by our own code, with the static permittivity. Band edges are the perfect crystal's in the same functional, a hybrid's from a coarse mesh plus r²SCAN's change to a fine one, and they aren't shifted to the measured gap. As a check of the size, r²SCAN's lowest structures were relaxed again in the large cell. There is no spin–orbit coupling, dispersion term or vibrational energy. Each run's spin is collinear and fixed. Open shells with no net spin were tried only on dangling bonds in a covalent crystal, or where some moments had turned over by themselves. Holes on separate anions were mostly tried only with parallel spins, so their net spin is undecided.", "known_error": "Against 60 measured levels of pairs, most of them in Si and none a deep one in an oxide, this method's HSE06 missed by 0.09 eV on average and by at most 0.42, so close levels or spins may be in the wrong order, and 14 of the 60 came out metastable or at or beyond a band's edge. Against 18 measured binding energies HSE06 missed by 0.21 eV on average and by at most 0.74, nearly always binding too strongly. Other functionals' values weren't checked against measurements. Levels in wide-gap oxides and nitrides are probably less sure, since they move with the share of exact exchange. The large cell moved about 95% of r²SCAN's levels and bindings by 0.09 eV or less, though it tends to move a layered host's further. Searching 61 defects again, with three times the random moves, found a lower state in HSE06 for 5 of them, by 0.2 to 0.5 eV, and at 7 of 183 stable charges.", "definitions": "The two parts are nearest neighbours of their kinds of site, and an interstitial lies beside its partner or on an atom beside it. A binding energy is the separate parts' energy less the pair's, so it's positive where they attract. At a fixed charge the parts share it in the cheapest way that their counted states allow, which may leave a hole (h⁺) or an electron (e⁻) to the crystal. At a given Fermi level each has its own stable charge, and electrons come and go at that level. A neutral defect is the lowest of its neutral state and its charged ones with their carriers given to the crystal, at the band's edge or self-trapped. Each charge has the lowest sites, shape and spin that were found for it, so a level may join states on unlike sites. Levels are thermodynamic. Stable charges, structures and unlabelled values are HSE06's. A level at or just beyond an edge is of a localised state, and may lie inside the real gap, above all where HSE06's is too narrow. Another functional's values are for the same charges, from its own valence band, and may lie outside its own gap. They're left out where no such state was obtained in it, or its lowest isn't counted. A state isn't counted if a carrier has over 30% of its weight spread on the far half of the atoms, so shallow, hydrogen-like levels are missing, and such a donor or acceptor shows as charged across the gap. Nor is one in which the host breaks down at an extreme charge, by joining its anions with more holes than the parts bring or by further atoms leaving their sites, though most that have a milder charge's shape do count, as do most pairs with v_O at +2. Such states weren't searched in full. A state's energy is its cell's less the perfect cell's, with its electrons exchanged at the valence band's top and no reservoir for its atoms. Its nearest atoms are in Å from its middle. An atom's moment is the spin in its share of the cell, which can be a neighbour's dangling bond's. A small v is a vacancy.", "notes_with_values_in_HSE06_unless_they_name_another_method": [], "band_gap_eV": {"HSE06": 2.09, "r2SCAN": 1.82}, "binding_energies": {"at_fixed_charge": [{"reaction": "C_As(-1) + O_As(+1) → C_As–O_As(0)", "binding_eV": {"HSE06": 0.72, "r2SCAN": 0.72, "r2SCAN_in_the_large_cell": 0.73}}, {"reaction": "C_As(-1) + O_As(-1) → C_As–O_As(-2)", "binding_eV": {"HSE06": -0.08, "r2SCAN": -0.07, "r2SCAN_in_the_large_cell": -0.05}}], "by_fermi_level_in_HSE06": [{"fermi_level": "the valence band's top", "reaction": "C_As(-1) + O_As(+1) → C_As–O_As(0)", "binding_eV": {"HSE06": 0.72}}, {"fermi_level": "mid-gap", "reaction": "C_As(-1) + O_As(+1) → C_As–O_As(0)", "binding_eV": {"HSE06": 0.72}}, {"fermi_level": "the conduction band's bottom", "reaction": "C_As(-1) + O_As(-1) → C_As–O_As(-2)", "binding_eV": {"HSE06": -0.08}}], "between_neutral_defects_in_HSE06": {"binding_eV": {"HSE06": 2.14}, "with_their_carriers_in_the_crystal": ["C_As(-1)"]}, "further_apart_in_r2SCAN": {"charge": 0, "about": "Some pairings beyond nearest neighbours, on the nearest pair's kinds of site, each relaxed once at its spin, with no search. A negative energy means that it's bound more strongly.", "pairings": [{"sites_apart_Å": 5.68, "energy_above_the_nearest_pair_eV": {"r2SCAN": 0.37}}]}}, "stable_charges_in_HSE06": [0, -2], "charge_transition_levels": [{"transition": "(0/-2)", "above_valence_band_eV": {"HSE06": 1.83, "r2SCAN": 1.61, "r2SCAN_in_the_large_cell": 1.6}, "below_conduction_band_in_HSE06_eV": 0.26}], "levels_of_metastable_charges_between": [{"transition": "(0/-1)", "above_valence_band_eV": {"HSE06": 1.92, "r2SCAN": 1.65}, "below_conduction_band_in_HSE06_eV": 0.17}, {"transition": "(-1/-2)", "above_valence_band_eV": {"HSE06": 1.74, "r2SCAN": 1.57}, "below_conduction_band_in_HSE06_eV": 0.35}], "parts_alone": {"C_As": {"stable_charges_in_HSE06": [-1], "charge_transition_levels": []}, "O_As": {"stable_charges_in_HSE06": [1, 0, -1], "charge_transition_levels": [{"transition": "(+1/0)", "above_valence_band_eV": {"HSE06": 1.42, "r2SCAN": 1.16, "r2SCAN_in_the_large_cell": 1.15}, "below_conduction_band_in_HSE06_eV": 0.67}, {"transition": "(0/-1)", "above_valence_band_eV": {"HSE06": 1.43, "r2SCAN": 1.27, "r2SCAN_in_the_large_cell": 1.27}, "below_conduction_band_in_HSE06_eV": 0.66}]}}, "states": [{"method": "HSE06, with r²SCAN's change to the finer mesh in its energy", "charge": 0, "stable_for_fermi_levels_eV": [0.0, 1.83], "net_spin_μB": 0, "structure": "One C lies on a 4-fold site of As, with 4 Al at 1.94 to 2.03 Å. One O lies 0.60 Å from a 4-fold site of As, with 3 Al at 1.91 to 1.93 Å. Those two atoms are 4.64 Å apart.", "energy_eV": {"HSE06": 8898.884}, "of_which_Kumagai_Oba_correction_eV": 0, "nearest_atoms": ["C 0.19 1.63 -1.63", "O -0.19 -1.63 1.63", "Al 1.20 -2.56 2.56", "Al -1.12 -0.22 2.55", "Al -1.12 -2.55 0.22", "Al 1.61 0.70 -0.70", "Al -0.98 0.40 -2.73", "Al -0.98 2.73 -0.40", "Al 1.32 2.83 -2.83"], "next_state_found": {"method": "HSE06", "higher_by_eV": {"HSE06": 0.44}, "net_spin_μB": 0, "structure": "One C lies on a 4-fold site of As, with 4 Al at 2.01 to 2.03 Å. One O lies 0.74 Å from a 4-fold site of As, with 3 Al at 1.90 to 1.99 Å. Those two atoms are 3.35 Å apart."}}, {"method": "HSE06, with r²SCAN's change to the finer mesh in its energy", "charge": -1, "stable_for_fermi_levels_eV": null, "net_spin_μB": 1, "structure": "One C lies on a 4-fold site of As, with 4 Al at 1.99 to 2.00 Å. One O lies 0.69 Å from a 4-fold site of As, with 3 Al at 1.88 to 1.91 Å. Those two atoms are 4.75 Å apart. Its largest moments, in μB, are 0.40 on Al and 0.10 on O.", "energy_eV": {"HSE06": 8900.803}, "of_which_Kumagai_Oba_correction_eV": 0.195}, {"method": "HSE06, with r²SCAN's change to the finer mesh in its energy", "charge": -2, "stable_for_fermi_levels_eV": [1.83, 2.09], "net_spin_μB": 0, "structure": "One O lies 0.99 Å from a 4-fold site of As, with 3 Al at 1.84 to 1.97 Å. One C lies on a 4-fold site of As, with 4 Al at 1.99 to 2.02 Å. Those two atoms are 3.18 Å apart. Of the host's other atoms, these have drawn together: Al–Al from 4.01 to 2.77 Å.", "energy_eV": {"HSE06": 8902.543}, "of_which_Kumagai_Oba_correction_eV": 0.601, "nearest_atoms": ["O -1.03 0.13 -1.20", "C 1.03 -0.13 1.20", "Al -0.38 1.05 -2.66", "Al -0.15 -1.07 -0.10", "Al -2.90 0.60 -0.80", "Al 2.14 -1.33 2.36", "Al 2.22 1.03 0.08", "Al -0.19 1.02 2.32", "Al -3.42 -1.29 -2.77", "As -1.85 2.37 1.02", "As 1.08 2.61 -1.51"], "next_state_found": {"method": "HSE06, with r²SCAN's change to the finer mesh in its energy", "higher_by_eV": {"HSE06": 0.04}, "net_spin_μB": 0, "structure": "One Al lies between the sites, with 1 O at 1.95 Å, 3 As at 2.58 to 3.10 Å and 3 Al at 2.72 to 3.27 Å. One O lies 0.76 Å from a 4-fold site of As, with 3 Al at 1.84 to 1.95 Å. One C lies on a 4-fold site of As, with 4 Al at 1.98 to 2.01 Å. A 4-fold site of Al is empty, 1.14 Å from the Al, 2.61 Å from the O and 4.79 Å from the C."}}], "search": {"charges_tried": [-4, -3, -2, -1, 0, 1, 2], "r2SCAN_relaxations_in_the_small_cell": 421, "r2SCAN_relaxations_in_the_main_cell": 44, "HSE06_relaxations": 10}, "host_crystal": {"lattice": "relaxed in r²SCAN", "primitive_cell_Å": ["2.8390 -2.8390 0.0000", "-2.8390 0.0000 -2.8389", "2.8390 2.8390 0.0000"], "atoms_Å": ["Al 0.0000 0.0000 0.0000", "As 1.4195 -1.4195 -1.4195"], "static_permittivity_in_r2SCAN_xx_yy_zz": [10.2, 10.2, 10.2], "supercells": {"small": {"atoms": 64, "nearest_image_Å": 11.4}, "main": {"atoms": 216, "nearest_image_Å": 17.0, "matrix": [[-3, -6, -3], [-3, 0, 3], [-3, 0, -3]], "k_point": [0.23, -0.23, -0.25]}, "large": {"atoms": 512, "nearest_image_Å": 22.7}}}, "run_times": ["search of many r²SCAN relaxations, four at a time, in the small cell, 11 runs (64 atoms): 929 to 1,879 s each on 16 vCPUs (AMD EPYC).", "r²SCAN relaxation, in the main cell, 46 runs: 5 to 21 s each on one H100.", "HSE06 band edges, in the primitive cell (2 atoms): 7 s on 32 vCPUs (AMD EPYC).", "r²SCAN band edges, in the primitive cell, 2 runs (2 atoms): 5 to 24 s each on 32 vCPUs (AMD EPYC).", "HSE06 relaxation, in the main cell, 11 runs: 11 to 41 s each on one H100.", "r²SCAN single point, in the main cell on 2×2×2 k-points, 14 runs: 8 to 15 s each on one H100.", "r²SCAN single point, in the main cell, 5 runs: 4 to 6 s each on one H100.", "r²SCAN relaxation, in the large cell, 3 runs: 11 to 16 s each on one H100."]}